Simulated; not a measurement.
{"film": "Al3Sc", "face": "Al₃Sc(111)", "precursor": "Sc(N(CH3)2)3", "co_reactants": ["Al(CH3)2Cl", "H2"], "about": "A calculated cycle of thermal atomic layer deposition (ALD), in growth on one face of the film itself, so it says nothing of nucleation on another material. Its values are calculated, and use a measurement only where they say so. The precursor and the process may never have been tried, and volatility wasn't calculated. * marks an adsorbed species, (g) a gas and (s) a solid. Formulas show which atoms are joined, and no multiple bonds.", "caveat": "In rev-vdW-DF2's tests of this slab with Cl, CO and an adatom, a finer k-mesh than the energies' moved an energy of adsorption by up to 0.03 eV (2.3%), a wider cell (where the site was the same) by 0.04 eV (2.8%), and more held layers by 0.11 eV (7.6%), where the percentages are of those energies' mean size.", "series": ["Thermal ALD on Al₃Sc(111) with Al(CH3)2Cl and then H2, in which the metal's precursor changes", "Thermal ALD on Al₃Sc(111) from Sc(N(CH3)2)3, in which the co-reactant changes", "Thermal ALD from Sc(N(CH3)2)3 and Al(CH3)2Cl and then H2, in which the film or its face changes"], "conditions": "Sc(N(CH3)2)3 at 10 Pa for 2 s, then Al(CH3)2Cl at 100 Pa for 10 s, then H2 at 100 Pa for 10 s, each followed by 5 s in vacuum. Single Sc(N(CH3)2)3 units are in equilibrium with larger molecules, which are taken to land as such units with no barrier. Single Al(CH3)2Cl units are in equilibrium with larger molecules, which are taken to land as such units with no barrier.", "method": {"slab": "The slab was cut from the crystal at rev-vdW-DF2's lattice (a = 4.094 Å), and is 7.3 Å thick, with its lowest 50% of atoms held and Al and Sc outermost. In rev-vdW-DF2 it had the lowest surface energy of 9 endings of 5 low-index faces that aren't polar, each in its smallest cell, at chemical potentials midway between those of the film's equilibria with its two neighbouring solids.", "dft": "Plane-wave PAW DFT in our DFT code. Each adsorbed fragment and each step was calculated alone on a slab about 11 to 14 Å wide. Learned potentials proposed poses and paths, and rev-vdW-DF2 gave the structures and the adsorbates' harmonic vibrations. r²SCAN+rVV10, optB88-vdW and RPBE are single points on those. optB88-vdW is close kin to rev-vdW-DF2, so their agreement shows little. RPBE has no dispersion, and can leave a molecule unbound on those structures, which acts as a false barrier to its landing, so its kinetics means little for bulky precursors.", "network": "The steps were listed by rule: the loss of each ligand, the scissions of small fragments, chosen transfers of H and of ligands, and the ways to volatile products. A step outside that list may be faster. A metal complex or silane that any of our cycles doses is taken only in the pose in which it lands, even where a step makes it on the face. Some have a form that is lower by 0.2 to about 2 eV, so such a step can be far too slow. A larger ligand breaks down only by the one or two routes that a rough search with the learned potential PET-MAD found easiest, and takes H in one order. That choice matters: for one Ru precursor, adding other cycles' carbon fragments cut the growth 7 to 600 times, and the precursor's own deposition thousands of times. The co-reactant by itself runs on all this cycle's steps, which depend on the precursor's ligands, so its own deposit, and whether growth counts as self-limited, can differ greatly between cycles on one face.", "rates": "Harmonic transition-state theory, on the adsorbates' own modes less a saddle's lowest, with those under 50 cm⁻¹ raised to that, and ideal gases with their full entropy. There's no tunnelling, and equivalent paths count once. Diffusion and a molecule's landing in its adsorbed state are assumed to have no barrier. An atom joins or leaves a solid, with no barrier, as a bare adatom. On a flat face a lone one usually lies well above the solid, so the last ligand may leave more easily at a real step or island. A metal atom can also do so with one of the face's O, as at a kink, and in a further run with one halogen. Either can give etching, which may or may not be real. Where DFT's layers of a compound film's own elements, or of Al or Zn, gather into islands, atoms also pass straight between those and the solids, which can speed etching as well as growth, though a step's values are a lone adatom's. Other atoms first have to leave theirs.", "simulation": "Our own mean-field rate equations, with 15 sites a nm² and nothing fitted to measurements, ran from the clean face for up to 100 cycles. Residues can go on building up for thousands, so even a growth that isn't marked as still changing may later fall, or stop. By-products never return, one with a metal, Si or B but no C or H leaves no faster than its vapour pressure in that functional allows (where it isn't also a reactant, and the calculated solids and 100 Pa of O2 can make it up; RPBE's is often many powers of ten above the others', and can give false etching), and the face keeps its structure. In a cycle, residues stay on top and block the face, and a solid that their chemical potentials favour is only noted. The precursor was also run by itself, on the steps that all its cycles on this face share, and once more with its metal's carbides, nitrides, oxides and phosphides free to grow and one atomic layer of the film within reach. Any carbon of its own can also become graphite, with no barrier, in a third such run, and in no other. In those three its own O, and its N except on a nitride, are crowded as its other fragments are. No other solid has a surface of its own, so the model can miss the growth of an oxide that ends a real window. The cycles ended sooner only where they repeated exactly, or were very slow to integrate. Any others are marked as still changing if their deposit varied by over 5% plus 0.005 atoms a nm² in the last 30, unless they swing. A swing's mean can depend on the time steps. The metal and each calculated compound of the film's two elements can grow, with no barrier to nucleation or to mixing, though a bare metal atom reaches a compound only through its pure solid, and one atomic layer of the earlier film can react in each cycle, or in the whole of a reactant's run by itself. Many windows rest on that depth. Bare foreign adatoms that are under 1e-20 a site name no solid, unless the face also holds islands of them, or bare carbon chains.", "crowding": "A fragment's binding weakens as in DFT's layers of it, or of one with the same two or more atoms other than H, and steeply beyond the densest, which a small cell can make too sharp for a large ligand. Any other, and NH3, is raised by the layer's spreading pressure times its van der Waals footprint, and if it's volatile by at most its binding. Any attraction in DFT's layers is left out, unless single atoms gather into islands. A gas with a calculated vapour pressure counts as volatile above 1e-4 Pa, a sharp switch that can itself start or stop the growth. Only this cycle's own layers lend their curves, so another cycle on this face may crowd the same fragment differently. A molecule that may lie on top of the layer takes almost no room, so one that evaporates slowly can pile up past a layer. A metal complex's saddle is raised as its reactants are, and any other by the mean of its two sides. There are no hydrogen bonds between unlike species, so NH3 and H2O are hindered too much. In 5678 of our rev-vdW-DF2 calculations of a fragment or a saddle in a layer of another, made after this rule was chosen, the mean rise was 0.52 eV, and 0.80 eV by this rule, whose mean error was 0.50 eV (77% of the rises' mean size). 40% of those layers were of O, CO, Cl or F, and 75% on pure metals. A full layer can jam, since a step's products need their whole size in it, which can give a false lack of growth. Growth can be very sensitive to those sizes: making one residue 7% smaller cut one cycle's a hundredfold, and giving fragments that differ only in H their own sizes, in place of one, moved some onsets by over 200 K, in several functionals alike. The model also assumes that H crowds only H, that bare metal atoms crowd only each other, that a co-reactant's own O, N, halogen, Si, B, Al or Zn species crowd only each other (but for O beside a halide or oxide precursor), and that all the rest crowd each other. In DFT's layers those groups do crowd each other. The assumption stands in for a real layer's defects and for reactions on top of it, so the groups' amounts can add up to more than a real face holds. One further run has a single group. Where a layer was calculated in two cells, and its lone fragment binds more strongly in the wider one than in the narrower, that gain is left out, as is any smaller repulsion."}, "checks_against_measurements": ["This model missed our pass mark against published processes (70% of each outcome right, and temperatures within 50 K, better than guessing their median and 75% in order). So did an earlier version, whose cases guided its changes. It ran at its own doses, on flat faces, and is fitted to no case, but wasn't built blind to any. Growth counted, self-limited or not, at any temperature that the paper tried, unless one foreign solid stayed favoured. The figures are rev-vdW-DF2's. Its new cases are too few for a pass. Of 6 processes that grew the metal, it grew it in 3, but all of those are just old cases with one more dose. In 6 that grew an oxide or a nitride, it grew no metal, but nothing else either. For 7 precursors, its temperatures of decomposition were a mean 219 K from the published ones (42% of the absolute temperature; +162 K with its sign), or 120 K (23%; +40 K) if their carbon can become graphite, against 85 K for guessing their median. Many of the published ones are only upper bounds, and one is disputed. On the old cases, which are no test of the changes, it grew the metal in 19 of the 24 that did (RPBE in 4, and rev-vdW-DF2 in 2 if every adsorbate crowds every other), and wrongly in 3 of the 11 that didn't. It was off by 78 K (16%; +58 K) in 18 lowest reported temperatures of growth, against 47 K for guessing, and by 267 K (50%; +255 K) in 8 of decomposition, or 126 K (24%; +37 K) with graphite, against 86 K. Temperatures outside 50 to 650 °C count as those ends, and without graphite 9 of the 15 precursors didn't decompose below 650 °C. Most of the processes that grew the metal burn the ligands of Ru, Rh or Ir, and none confirms the model's growth from a chloride, or of a silicide or an aluminide.", "Against the tabulated enthalpies of 26 whole reactions of 12 precursors (halides, carbonyls and RuO₄), for each molecule of precursor, the mean absolute error was 1.57 eV (47% of the mean size) in rev-vdW-DF2, 1.59 (47%) in r²SCAN+rVV10, 1.94 (57%) in optB88-vdW and 1.76 (52%) in RPBE. Every one was too far uphill in every method, so the methods' spread doesn't show this error. VASP repeated three of them in all but RPBE, and was a further 0.05 to 0.36 eV uphill (2% to 13% of the error). In rev-vdW-DF2, 93 differences between them of over 0.3 eV (5.1 on average) were 15% off, and 95% had the right sign. So rev-vdW-DF2 missed our pass mark (0.5 eV and 15%). For 3 that burn two precursors' ligands, the mean absolute error was 5.53 eV (8.9% of the mean size) in rev-vdW-DF2, 4.46 (7.1%) in r²SCAN+rVV10, 5.67 (9.1%) in optB88-vdW and 4.88 (7.8%) in RPBE. So rev-vdW-DF2 missed our pass mark (the same).", "Against 15 barriers of small molecules on Ru, Rh, Ir and NiAl, derived from measurements (three are those of functionals that match molecular beams, one of them RPBE), the mean absolute error was 0.41 eV (46% of the mean size) in rev-vdW-DF2, 0.50 (55%) in r²SCAN+rVV10, 0.35 (39%) in optB88-vdW and 0.16 (18%) in RPBE. On average rev-vdW-DF2 put the 7 from the gas 0.56 eV (77%) too low, the 5 splittings on the surface 0.29 eV (31%) too low and the 3 recombinations 0.28 eV (22%) too high. In rev-vdW-DF2, 29 differences between them of over 0.2 eV (0.87 on average) were 58% off, and 86% had the right sign. So rev-vdW-DF2 missed our pass mark (0.2 eV and 25%, with differences under 50% off and 85% right in sign). RPBE met it. Trends between faces are barely tested. No measured case had a halogen, a precursor or a large ligand, or was on Mo or a silicide.", "Against 9 binding energies of H, O and small molecules on Ru, Rh and Ir, derived from measurements, the mean absolute error was 0.33 eV (29% of the mean size) in rev-vdW-DF2, 0.49 (43%) in r²SCAN+rVV10, 0.33 (29%) in optB88-vdW and 0.29 (25%) in RPBE. In rev-vdW-DF2, all of them were too strong. RPBE's error is mostly that of NH₃ and two alkanes, which it binds too weakly or not at all. In rev-vdW-DF2, 7 differences between them of over 0.2 eV (0.61 on average) were 25% off, and 100% had the right sign. So rev-vdW-DF2 missed our pass mark (0.2 eV and 25%, with differences under 50% off and 85% right in sign). Trends between faces are barely tested. No measured case had a halogen, a precursor or a large ligand, or was on Mo or a compound."], "this_network": {"fragments": 78, "steps": {"with a saddle": 120, "with no saddle on their lowest proposed path": 2, "with an estimated top": 2, "dropped, since a fragment of theirs falls apart by itself": 1}, "layers": 17}, "how_steps_are_given": "Each functional's list is the reaction energy and the barrier (electronic, in eV), and log10 of the rate constant per second at 200, 300 and 400 °C. All are for the bare face, and count from reactants that lie apart, so crowding changes them. A rate is the constant times each reactant's coverage, and a landing's is for one site at its dose's pressure. The bonds and the prefactor are rev-vdW-DF2's, and the prefactor goes with the electronic barrier at 300 °C. The lists of fastest steps rank only scissions, chosen transfers and desorption, and not additions or most other reverse steps, which may be faster.", "cycle": {"simulation": "rev-vdW-DF2's at 400 °C", "outcome": "the cycles deposit an excess of the co-reactant's metal, with solid AlN favoured; the co-reactant by itself, from the clean face, goes on depositing its own metal", "route": "A closed route for one unit of film, which doesn't run at any useful rate. It's pieced together from the commonest steps in any of that simulation's cycles, with a preference for taking up a co-reactant and for ordinary by-products. On balance this route takes up no H2.", "net": {"reaction": "Sc(N(CH3)2)3(g) + 3 [Al(CH3)2Cl]2(g) → Al3Sc(s) + 3 Al(CH3)Cl2(g) + 6 C2H4(g) + 3 HCN(g) + 9 H2(g)", "electronic energy, and free energy at 200, 300 and 400 °C with each gas at 1 bar, in eV": {"rev-vdW-DF2": [15.45, 2.71, 0.51, -1.69], "r²SCAN+rVV10": [17.28, 4.55, 2.34, 0.14], "optB88-vdW": [15.78, 3.04, 0.84, -1.36], "RPBE": [13.51, 0.78, -1.43, -3.63]}, "agreement": "The functionals disagree on the sign at 300 °C, where they differ by up to 3.77 eV, or 295% of its mean size.", "by_other_methods": {"about": "Enthalpy at 298 K, partly from measurement. The gases and the solid's free atoms are in each method, in Gaussians, with rev-vdW-DF2's vibrations. The atoms condense by their elements' measured enthalpies of sublimation (CRC Handbook, 2000), and a compound forms from its elements in rev-vdW-DF2. It has no spin–orbit coupling, whose lowering of a heavy atom would put deposition further downhill. No rate or simulation uses it. Against the tabulated enthalpies of 12 reductions of gaseous halides and oxides by H₂, the mean absolute error was 0.46 eV (20% of the mean size) in ωB97M-V, 0.55 (23%) in ωB97M(2) and 0.35 (15%) in CCSD(T). So ωB97M-V missed our pass mark (0.5 eV and 15%). On the 26 reactions by which the slabs' methods were checked, the mean absolute error was 0.72 eV (21% of the mean size) in ωB97M-V, 0.85 (25%) in ωB97M(2) and 0.32 (9.4%) in CCSD(T). On the 3 that burn ligands, the mean absolute error was 1.68 eV (2.7% of the mean size) in ωB97M-V, 1.68 (2.7%) in ωB97M(2) and 0.32 (2.1%) in CCSD(T) (on the 1 that gave a value). No scored case had Rh or Ir.", "enthalpy_at_25_°C_eV": {"CCSD(T)": 13.39, "ωB97M-V": 14.26, "ωB97M(2)": 13.83}}}, "doses": [{"dose": "Sc(N(CH3)2)3", "sum": "Sc(N(CH3)2)3(g) + 3 Al* → Al3Sc(s) + 3 HCN(g) + 15/2 H2(g) + 3/2 C2*", "steps": [{"step": "Sc(N(CH3)2)3(g) → Sc(N(CH3)2)3*", "rev-vdW-DF2": [-2.76, 0.0, -2.1, 0.1, 1.5], "r²SCAN+rVV10": [-2.94, 0.0, -3.2, -0.9, 0.7], "optB88-vdW": [-2.93, 0.0, -3.0, -0.7, 0.9], "RPBE": [-0.75, 0.0, 3.2, 2.7, 1.9]}, {"step": "Sc(N(CH3)2)3* → Sc(CH3NCH2)(N(CH3)2)2* + H*", "rev-vdW-DF2": [-0.02, 0.75, 6.7, 7.8, 8.6], "r²SCAN+rVV10": [-0.12, 0.79, 6.2, 7.4, 8.3], "optB88-vdW": [0.06, 0.81, 6.0, 7.3, 8.1], "RPBE": [0.18, 0.91, 5.0, 6.4, 7.4], "bonds_at_the_saddle": "C–H 1.75 Å", "log10_prefactor": 14.4}, {"step": "Sc(CH3NCH2)(N(CH3)2)2* → Sc(N(CH3)2)2* + CH3NCH2*", "rev-vdW-DF2": [-0.26, 0.42, 8.5, 9.3, 9.9], "r²SCAN+rVV10": [-0.31, 0.44, 8.3, 9.1, 9.7], "optB88-vdW": [-0.23, 0.44, 8.4, 9.2, 9.8], "RPBE": [-0.18, 0.24, 10.4, 10.9, 11.2], "bonds_at_the_saddle": "Sc–N 3.30 Å", "log10_prefactor": 13.0}, {"step": "Sc(N(CH3)2)2* → Sc(CH3NCH2)(N(CH3)2)* + H*", "rev-vdW-DF2": [-0.03, 0.82, 5.8, 7.1, 8.0], "r²SCAN+rVV10": [-0.05, 0.89, 5.1, 6.5, 7.5], "optB88-vdW": [-0.02, 0.86, 5.4, 6.7, 7.7], "RPBE": [0.16, 0.94, 4.5, 6.0, 7.1], "bonds_at_the_saddle": "C–H 1.78 Å", "log10_prefactor": 14.3}, {"step": "Sc(CH3NCH2)(N(CH3)2)* → Sc(N(CH3)2)* + CH3NCH2*", "rev-vdW-DF2": [0.2, 1.0, 1.9, 3.8, 5.1], "r²SCAN+rVV10": [0.15, 1.1, 0.8, 2.9, 4.3], "optB88-vdW": [0.24, 1.0, 1.9, 3.8, 5.1], "RPBE": [0.24, 1.03, 1.6, 3.6, 4.9], "bonds_at_the_saddle": "Sc–C 2.81 Å", "log10_prefactor": 12.6}, {"step": "Sc(N(CH3)2)* → Sc(CH3NCH2)* + H*", "rev-vdW-DF2": [0.01, 0.9, 4.7, 6.2, 7.2], "r²SCAN+rVV10": [0.04, 1.02, 3.5, 5.2, 6.4], "optB88-vdW": [0.01, 0.91, 4.6, 6.1, 7.1], "RPBE": [0.17, 0.99, 3.8, 5.4, 6.6], "bonds_at_the_saddle": "C–H 1.86 Å", "log10_prefactor": 14.1}, {"step": "Sc(CH3NCH2)* → Sc* + CH3NCH2*", "rev-vdW-DF2": [0.44, 0.98, 2.2, 4.0, 5.3], "r²SCAN+rVV10": [0.44, 1.04, 1.6, 3.5, 4.8], "optB88-vdW": [0.45, 0.96, 2.4, 4.2, 5.4], "RPBE": [0.53, 1.08, 1.2, 3.1, 4.5], "bonds_at_the_saddle": "Sc–N 2.21 Å", "log10_prefactor": 12.6}, {"step": "CH3NCH2* → CH3NCH* + H*", "times": "3", "rev-vdW-DF2": [0.09, 0.61, 7.7, 8.7, 9.3], "r²SCAN+rVV10": [0.1, 0.67, 7.1, 8.2, 8.9], "optB88-vdW": [0.07, 0.63, 7.5, 8.5, 9.2], "RPBE": [0.13, 0.65, 7.3, 8.3, 9.0], "bonds_at_the_saddle": "C–H 1.62 Å", "log10_prefactor": 14.1}, {"step": "CH3NCH* → CH3N* + CH*", "times": "3", "rev-vdW-DF2": [-0.6, 0.8, 5.4, 6.7, 7.7], "r²SCAN+rVV10": [-0.79, 0.77, 5.6, 6.9, 7.9], "optB88-vdW": [-0.72, 0.73, 6.0, 7.3, 8.2], "RPBE": [-0.42, 0.94, 3.8, 5.5, 6.6], "bonds_at_the_saddle": "C–N 2.02 Å", "log10_prefactor": 13.7}, {"step": "CH3N* → CH2N* + H*", "times": "3", "rev-vdW-DF2": [0.66, 0.95, 4.4, 5.9, 7.0], "r²SCAN+rVV10": [0.74, 1.02, 3.7, 5.3, 6.4], "optB88-vdW": [0.65, 0.98, 4.1, 5.6, 6.7], "RPBE": [0.72, 1.02, 3.6, 5.3, 6.4], "bonds_at_the_saddle": "C–H 1.79 Å", "log10_prefactor": 14.2}, {"step": "CH2N* → HCN* + H*", "times": "3", "rev-vdW-DF2": [0.25, 1.0, 3.6, 5.1, 6.3], "r²SCAN+rVV10": [0.11, 1.0, 3.5, 5.1, 6.2], "optB88-vdW": [0.2, 1.02, 3.3, 4.9, 6.1], "RPBE": [0.44, 1.08, 2.7, 4.5, 5.7], "bonds_at_the_saddle": "C–H 1.59 Å", "log10_prefactor": 13.9}, {"step": "HCN* → HCN(g)", "times": "3", "rev-vdW-DF2": [1.74, 1.74, -1.3, 1.8, 4.1], "r²SCAN+rVV10": [1.94, 1.94, -3.4, 0.1, 2.6], "optB88-vdW": [1.8, 1.8, -2.0, 1.3, 3.6], "RPBE": [0.9, 0.9, 7.7, 9.3, 10.4], "log10_prefactor": 17.1}, {"step": "2 CH* → C2H2*", "times": "3/2", "rev-vdW-DF2": [-0.45, 0.61, 6.1, 7.3, 8.1], "r²SCAN+rVV10": [-0.24, 0.81, 3.9, 5.5, 6.5], "optB88-vdW": [-0.34, 0.67, 5.4, 6.7, 7.6], "RPBE": [-0.64, 0.54, 6.8, 7.9, 8.6], "bonds_at_the_saddle": "C–C 2.39 Å", "log10_prefactor": 12.6}, {"step": "C2H2* → CHC* + H*", "times": "3/2", "rev-vdW-DF2": [0.38, 1.45, -0.4, 2.0, 3.7], "r²SCAN+rVV10": [0.25, 1.52, -1.2, 1.4, 3.2], "optB88-vdW": [0.35, 1.47, -0.7, 1.8, 3.5], "RPBE": [0.59, 1.52, -1.3, 1.3, 3.1], "bonds_at_the_saddle": "C–H 1.57 Å", "log10_prefactor": 14.7}, {"step": "CHC* → C2* + H*", "times": "3/2", "rev-vdW-DF2": [-0.21, 0.88, 5.0, 6.4, 7.5], "r²SCAN+rVV10": [-0.19, 1.01, 3.7, 5.4, 6.5], "optB88-vdW": [-0.26, 0.89, 4.9, 6.4, 7.4], "RPBE": [-0.07, 0.99, 3.9, 5.5, 6.7], "bonds_at_the_saddle": "C–H 1.58 Å", "log10_prefactor": 14.2}, {"step": "2 H* → H2*", "times": "15/2", "note": "Its top is the highest of several saddles.", "rev-vdW-DF2": [0.59, 1.05, 2.3, 4.3, 5.6], "r²SCAN+rVV10": [0.71, 1.14, 1.3, 3.5, 4.9], "optB88-vdW": [0.6, 1.1, 1.8, 3.8, 5.2], "RPBE": [0.52, 1.03, 2.5, 4.4, 5.8], "bonds_at_the_saddle": "H–H 1.01 Å", "log10_prefactor": 13.5}, {"step": "H2* → H2(g)", "times": "15/2", "rev-vdW-DF2": [0.28, 0.28, 11.8, 12.1, 12.3], "r²SCAN+rVV10": [0.3, 0.3, 11.5, 11.9, 12.2], "optB88-vdW": [0.27, 0.27, 11.9, 12.2, 12.4], "RPBE": [0.09, 0.09, 13.0, 13.1, 13.1], "log10_prefactor": 14.6}, {"step": "Sc* → Sc(s)", "reaction_energy_eV": {"rev-vdW-DF2": -0.43, "r²SCAN+rVV10": -0.4, "optB88-vdW": -0.45, "RPBE": -0.41}}, {"step": "1/3 Sc(s) + Al* → 1/3 Al3Sc(s)", "times": "3", "reaction_energy_eV": {"rev-vdW-DF2": -0.69, "r²SCAN+rVV10": -0.7, "optB88-vdW": -0.63, "RPBE": -0.69}}]}, {"dose": "Al(CH3)2Cl", "sum": "6 Al(s) + 3 [Al(CH3)2Cl]2(g) → 3 Al(CH3)Cl2(g) + 9 Al(CH3)*", "steps": [{"step": "[Al(CH3)2Cl]2(g) → 2 Al(CH3)2Cl*", "times": "3", "rev-vdW-DF2": [-1.58, 0.0, 4.4, 2.6, 1.0], "r²SCAN+rVV10": [-1.56, 0.0, 4.7, 3.8, 2.2], "optB88-vdW": [-1.63, 0.0, 4.5, 3.0, 1.4], "RPBE": [-0.25, 0.0, -0.7, -2.5, -3.8]}, {"step": "Al(CH3)2Cl* → Al(CH3)Cl* + CH3*", "times": "6", "rev-vdW-DF2": [-0.13, 0.44, 7.6, 8.4, 8.9], "r²SCAN+rVV10": [-0.2, 0.39, 8.2, 8.9, 9.3], "optB88-vdW": [-0.08, 0.5, 7.0, 7.9, 8.5], "RPBE": [-0.05, 0.58, 6.2, 7.2, 8.0], "bonds_at_the_saddle": "Al–C 2.36 Å", "log10_prefactor": 12.3}, {"step": "Al(CH3)Cl* → Al(CH3)* + Cl*", "times": "3", "rev-vdW-DF2": [0.03, 0.2, 10.8, 11.2, 11.4], "r²SCAN+rVV10": [-0.02, 0.19, 10.9, 11.2, 11.5], "optB88-vdW": [0.04, 0.2, 10.8, 11.2, 11.5], "RPBE": [0.07, 0.16, 11.2, 11.5, 11.7], "bonds_at_the_saddle": "Al–Cl 3.18 Å", "log10_prefactor": 12.9}, {"step": "Al(CH3)Cl* + Cl* → Al(CH3)Cl2*", "times": "3", "rev-vdW-DF2": [0.22, 0.27, 9.5, 10.0, 10.3], "r²SCAN+rVV10": [0.25, 0.33, 8.8, 9.4, 9.8], "optB88-vdW": [0.2, 0.26, 9.5, 10.0, 10.4], "RPBE": [0.23, 0.32, 8.9, 9.5, 9.9], "bonds_at_the_saddle": "Al–Cl 2.98 Å", "log10_prefactor": 12.3}, {"step": "Al(CH3)Cl2* → Al(CH3)Cl2(g)", "times": "3", "rev-vdW-DF2": [1.7, 1.7, -0.7, 2.3, 4.3], "r²SCAN+rVV10": [1.76, 1.76, -1.3, 1.7, 3.9], "optB88-vdW": [1.73, 1.73, -1.0, 2.0, 4.1], "RPBE": [0.78, 0.78, 9.1, 10.3, 11.2], "log10_prefactor": 17.2}, {"step": "Al(s) → Al*", "times": "6", "reaction_energy_eV": {"rev-vdW-DF2": 0.05, "r²SCAN+rVV10": 0.04, "optB88-vdW": -0.02, "RPBE": 0.1}}, {"step": "Al* + CH3* → Al(CH3)*", "times": "6", "rev-vdW-DF2": [-0.27, 0.94, 4.8, 6.4, 7.6], "r²SCAN+rVV10": [-0.29, 1.08, 3.3, 5.3, 6.6], "optB88-vdW": [-0.29, 0.91, 5.1, 6.7, 7.9], "RPBE": [-0.53, 0.86, 5.6, 7.2, 8.3], "bonds_at_the_saddle": "Al–C 3.01 Å", "log10_prefactor": 14.7}]}, {"dose": "H2", "sum": "9 Al(CH3)* + 3/2 C2* → 6 Al(s) + 3 Al* + 6 C2H4(g) + 3/2 H2(g)", "steps": [{"step": "Al(CH3)* → Al* + CH3*", "times": "9", "rev-vdW-DF2": [0.27, 1.21, 1.0, 3.1, 4.7], "r²SCAN+rVV10": [0.29, 1.36, -0.7, 1.8, 3.5], "optB88-vdW": [0.29, 1.19, 1.2, 3.3, 4.8], "RPBE": [0.53, 1.39, -0.9, 1.6, 3.3], "bonds_at_the_saddle": "Al–C 3.01 Å", "log10_prefactor": 13.8}, {"step": "CH3* → CH2* + H*", "times": "9", "rev-vdW-DF2": [-0.32, 0.99, 3.8, 5.4, 6.5], "r²SCAN+rVV10": [-0.38, 1.02, 3.5, 5.1, 6.3], "optB88-vdW": [-0.34, 1.04, 3.2, 4.9, 6.1], "RPBE": [-0.17, 1.11, 2.5, 4.3, 5.6], "bonds_at_the_saddle": "C–H 1.59 Å", "log10_prefactor": 14.1}, {"step": "CH2* → CH* + H*", "times": "9", "rev-vdW-DF2": [0.47, 1.29, 1.1, 3.2, 4.7], "r²SCAN+rVV10": [0.41, 1.38, 0.0, 2.3, 4.0], "optB88-vdW": [0.41, 1.29, 1.0, 3.2, 4.7], "RPBE": [0.58, 1.33, 0.6, 2.8, 4.4], "bonds_at_the_saddle": "C–H 1.71 Å", "log10_prefactor": 14.5}, {"step": "C2* + H* → CHC*", "times": "3/2", "rev-vdW-DF2": [0.21, 1.09, 1.6, 3.6, 5.0], "r²SCAN+rVV10": [0.19, 1.19, 0.6, 2.8, 4.3], "optB88-vdW": [0.26, 1.14, 1.1, 3.2, 4.7], "RPBE": [0.07, 1.06, 1.9, 3.9, 5.3], "bonds_at_the_saddle": "C–H 1.58 Å", "log10_prefactor": 13.2}, {"step": "CHC* + H* → C2H2*", "times": "3/2", "rev-vdW-DF2": [-0.38, 1.07, 2.3, 4.2, 5.6], "r²SCAN+rVV10": [-0.25, 1.27, 0.1, 2.5, 4.1], "optB88-vdW": [-0.35, 1.12, 1.7, 3.8, 5.2], "RPBE": [-0.59, 0.94, 3.7, 5.4, 6.6], "bonds_at_the_saddle": "C–H 1.57 Å", "log10_prefactor": 13.6}, {"step": "2 CH* → C2H2*", "times": "9/2", "values": "as above"}, {"step": "C2H2* + H* → CH2CH*", "times": "6", "rev-vdW-DF2": [0.28, 0.72, 5.4, 6.8, 7.7], "r²SCAN+rVV10": [0.3, 0.78, 4.7, 6.2, 7.2], "optB88-vdW": [0.32, 0.78, 4.8, 6.2, 7.3], "RPBE": [0.27, 0.73, 5.3, 6.6, 7.6], "bonds_at_the_saddle": "C–H 1.44 Å", "log10_prefactor": 13.1}, {"step": "CH2CH* + H* → C2H4*", "times": "6", "rev-vdW-DF2": [-0.2, 0.81, 4.3, 5.8, 6.9], "r²SCAN+rVV10": [-0.21, 0.88, 3.6, 5.2, 6.4], "optB88-vdW": [-0.18, 0.85, 3.9, 5.5, 6.6], "RPBE": [-0.33, 0.76, 4.8, 6.3, 7.3], "bonds_at_the_saddle": "C–H 1.74 Å", "log10_prefactor": 13.0}, {"step": "C2H4* → C2H4(g)", "times": "6", "rev-vdW-DF2": [0.99, 0.99, 6.5, 8.3, 9.5], "r²SCAN+rVV10": [1.14, 1.14, 4.9, 6.9, 8.3], "optB88-vdW": [0.96, 0.96, 6.8, 8.5, 9.7], "RPBE": [0.26, 0.26, 13.0, 13.1, 13.1], "log10_prefactor": 17.0}, {"step": "2 H* → H2*", "times": "3/2", "values": "as above"}, {"step": "H2* → H2(g)", "times": "3/2", "values": "as above"}, {"step": "Al* → Al(s)", "times": "6", "reaction_energy_eV": {"rev-vdW-DF2": -0.05, "r²SCAN+rVV10": -0.04, "optB88-vdW": 0.02, "RPBE": -0.1}}]}]}, "competing_reactions": {"fastest_steps_of_each_reactant_and_ligand": {"Sc(N(CH3)2)3*": [{"step": "Sc(N(CH3)2)3* → Sc(CH3NCH2)(N(CH3)2)2* + H*", "values": "as above"}, {"step": "Sc(N(CH3)2)3* → Sc(N(CH3)2)2* + N(CH3)2*", "rev-vdW-DF2": [0.18, 0.74, 6.0, 7.3, 8.3], "r²SCAN+rVV10": [0.12, 0.74, 6.0, 7.3, 8.3], "optB88-vdW": [0.27, 0.82, 5.2, 6.6, 7.7], "RPBE": [0.24, 0.48, 8.8, 9.6, 10.2], "bonds_at_the_saddle": "Sc–N 3.93 Å", "log10_prefactor": 13.8}, {"step": "Sc(N(CH3)2)3* + H* → Sc(N(CH3)2)2* + HN(CH3)2*", "note": "Its top is the highest of several saddles.", "rev-vdW-DF2": [0.24, 1.01, 3.2, 5.1, 6.4], "r²SCAN+rVV10": [0.19, 1.06, 2.7, 4.6, 6.0], "optB88-vdW": [0.39, 1.1, 2.2, 4.3, 5.7], "RPBE": [0.05, 0.94, 4.0, 5.7, 7.0], "bonds_at_the_saddle": "Sc–N 2.13 Å, N–H 1.54 Å", "log10_prefactor": 14.0}, {"step": "Sc(N(CH3)2)3* → Sc(N(CH3)2)3(g)", "rev-vdW-DF2": [2.76, 2.76, -8.5, -3.6, -0.1], "r²SCAN+rVV10": [2.94, 2.94, -10.4, -5.2, -1.5], "optB88-vdW": [2.93, 2.93, -10.4, -5.1, -1.4], "RPBE": [0.75, 0.75, 12.9, 13.1, 13.1], "log10_prefactor": 20.7}], "Al(CH3)2Cl*": [{"step": "Al(CH3)2Cl* → Al(CH3)2* + Cl*", "note": "Its lowest proposed path had no saddle. Any further barrier is the height of a pose on that path over the lowest one.", "rev-vdW-DF2": [-0.16, 0.09, 11.3, 11.4, 11.5], "r²SCAN+rVV10": [-0.2, 0.1, 11.2, 11.3, 11.4], "optB88-vdW": [-0.12, 0.13, 10.8, 11.0, 11.2], "RPBE": [-0.07, 0.23, 9.8, 10.2, 10.5], "log10_prefactor": 12.2}, {"step": "Al(CH3)2Cl* → Al(CH3)Cl* + CH3*", "values": "as above"}, {"step": "Al(CH3)2Cl* → Al(CH3)2Cl(g)", "rev-vdW-DF2": [1.43, 1.43, 2.8, 5.3, 7.0], "r²SCAN+rVV10": [1.5, 1.5, 2.1, 4.7, 6.5], "optB88-vdW": [1.48, 1.48, 2.3, 4.9, 6.6], "RPBE": [0.59, 0.59, 11.8, 12.7, 13.1], "log10_prefactor": 17.9}], "H2*": [{"step": "H2* → H2(g)", "values": "as above"}, {"step": "H2* → 2 H*", "note": "Its top is the highest of several saddles.", "rev-vdW-DF2": [-0.59, 0.46, 8.2, 8.9, 9.3], "r²SCAN+rVV10": [-0.71, 0.43, 8.6, 9.2, 9.6], "optB88-vdW": [-0.6, 0.5, 7.8, 8.5, 9.1], "RPBE": [-0.52, 0.52, 7.7, 8.4, 8.9], "bonds_at_the_saddle": "H–H 1.01 Å", "log10_prefactor": 12.9}], "N(CH3)2*": [{"step": "N(CH3)2* → CH3NCH2* + H*", "rev-vdW-DF2": [-0.46, 0.77, 6.2, 7.4, 8.2], "r²SCAN+rVV10": [-0.55, 0.83, 5.5, 6.8, 7.7], "optB88-vdW": [-0.45, 0.81, 5.7, 7.0, 7.8], "RPBE": [-0.24, 0.92, 4.6, 6.0, 7.0], "bonds_at_the_saddle": "C–H 1.75 Å", "log10_prefactor": 14.1}], "CH3*": [{"step": "CH3* → CH2* + H*", "values": "as above"}, {"step": "CH3* → CH3(g)", "rev-vdW-DF2": [2.17, 2.17, -5.7, -1.9, 0.8], "r²SCAN+rVV10": [2.07, 2.07, -4.6, -1.0, 1.6], "optB88-vdW": [2.15, 2.15, -5.4, -1.6, 1.0], "RPBE": [1.66, 1.66, -0.2, 2.7, 4.6], "log10_prefactor": 17.2}]}, "the_precursor_alone": {"about": "One dose and purge of the precursor on the clean face at 400 °C, in rev-vdW-DF2's simulation.", "gases_given_off_less_taken_up_per_nm2": {"H2(g)": 14, "[Sc(N(CH3)2)3]2(g)": -0.7, "Sc(N(CH3)2)3(g)": -0.15, "C2H4(g)": 0.054, "C2H2(g)": 0.029, "HCN(g)": 0.025, "CH3NCH2(g)": 0.014}, "left_on_each_nm2": {"N*": 4.6, "C2*": 4.2, "C*": 0.7, "Al*": 0.072}, "one_of_its_routes": "4 Al3Sc(s) + [Sc(N(CH3)2)3]2(g) → 6 ScAl2(s) + 18 H2(g) + 6 C2* + 6 N*", "steps": [{"step": "[Sc(N(CH3)2)3]2(g) → 2 Sc(N(CH3)2)3*", "rev-vdW-DF2": [-3.09, 0.0, 3.6, 3.6, 3.6], "r²SCAN+rVV10": [-3.24, 0.0, 3.6, 3.6, 3.6], "optB88-vdW": [-3.27, 0.0, 3.6, 3.6, 3.6], "RPBE": [-0.07, 0.0, -6.4, -7.7, -9.3]}, {"step": "Sc(N(CH3)2)3* → Sc(CH3NCH2)(N(CH3)2)2* + H*", "times": "2", "values": "as above"}, {"step": "Sc(CH3NCH2)(N(CH3)2)2* → Sc(N(CH3)2)2* + CH3NCH2*", "times": "2", "values": "as above"}, {"step": "Sc(N(CH3)2)2* → Sc(CH3NCH2)(N(CH3)2)* + H*", "times": "2", "values": "as above"}, {"step": "Sc(CH3NCH2)(N(CH3)2)* → Sc(N(CH3)2)* + CH3NCH2*", "times": "2", "values": "as above"}, {"step": "Sc(N(CH3)2)* → Sc(CH3NCH2)* + H*", "times": "2", "values": "as above"}, {"step": "Sc(CH3NCH2)* → Sc* + CH3NCH2*", "times": "2", "values": "as above"}, {"step": "CH3NCH2* → CH3NCH* + H*", "times": "6", "values": "as above"}, {"step": "CH3NCH* → CH3N* + CH*", "times": "6", "values": "as above"}, {"step": "CH3N* → CH2N* + H*", "times": "6", "values": "as above"}, {"step": "CH2N* → HCN* + H*", "times": "6", "values": "as above"}, {"step": "HCN* → CH* + N*", "times": "6", "rev-vdW-DF2": [-0.53, 0.59, 7.3, 8.4, 9.1], "r²SCAN+rVV10": [-0.58, 0.62, 7.1, 8.2, 9.0], "optB88-vdW": [-0.65, 0.53, 8.0, 9.0, 9.6], "RPBE": [-0.47, 0.72, 6.0, 7.3, 8.2], "bonds_at_the_saddle": "C–N 2.14 Å", "log10_prefactor": 13.6}, {"step": "2 CH* → C2H2*", "times": "6", "values": "as above"}, {"step": "C2H2* → CHC* + H*", "times": "6", "values": "as above"}, {"step": "CHC* → C2* + H*", "times": "6", "values": "as above"}, {"step": "2 H* → H2*", "times": "18", "values": "as above"}, {"step": "H2* → H2(g)", "times": "18", "values": "as above"}, {"step": "Sc* → Sc(s)", "times": "2", "values": "as above"}, {"step": "Al3Sc(s) → ScAl2(s) + Al*", "times": "4", "reaction_energy_eV": {"rev-vdW-DF2": 0.48, "r²SCAN+rVV10": 0.39, "optB88-vdW": 0.41, "RPBE": 0.42}}, {"step": "1/2 Sc(s) + Al* → 1/2 ScAl2(s)", "times": "4", "reaction_energy_eV": {"rev-vdW-DF2": -0.8, "r²SCAN+rVV10": -0.86, "optB88-vdW": -0.74, "RPBE": -0.82}}]}, "by_thermodynamics": {"about": "Each reactant's most favourable overall reaction by itself or with the film, whatever its rate, among the calculated solids and this network's gases, by rev-vdW-DF2's free energy at 300 °C.", "Sc(N(CH3)2)3": {"reaction": "16/3 Al3Sc(s) + [Sc(N(CH3)2)3]2(g) → 4 Al4C3(s) + 4/3 ScH2(s) + 6 ScN(s) + 50/3 H2(g)", "electronic energy, and free energy at 200, 300 and 400 °C with each gas at 1 bar, in eV": {"rev-vdW-DF2": [-13.16, -24.7, -26.25, -27.86], "r²SCAN+rVV10": [-14.55, -26.09, -27.64, -29.25], "optB88-vdW": [-15.9, -27.44, -28.99, -30.6], "RPBE": [-5.97, -17.51, -19.07, -20.67]}, "agreement": "The functionals agree on the sign at 300 °C, where they differ by up to 9.92 eV, or 39% of its mean size."}, "Al(CH3)2Cl": {"reaction": "5/9 Al3Sc(s) + Al(CH3)2Cl(g) → 2/3 Al4C3(s) + 1/3 ScCl3(s) + 2/9 ScH2(s) + 25/9 H2(g)", "electronic energy, and free energy at 200, 300 and 400 °C with each gas at 1 bar, in eV": {"rev-vdW-DF2": [-0.65, -1.58, -1.67, -1.76], "r²SCAN+rVV10": [-0.77, -1.71, -1.79, -1.89], "optB88-vdW": [-0.96, -1.89, -1.98, -2.07], "RPBE": [0.68, -0.25, -0.34, -0.44]}, "agreement": "The functionals agree on the sign at 300 °C, where they differ by up to 1.64 eV, or 113% of its mean size."}, "H2": "none"}, "decomposition_in_the_gas": {"method": "Single points in Gaussian bases in our DFT code, on PBE0-D3(BJ) structures, for the single steps that a search with the learned potential OrbMol-v2 found likeliest. Saddles have transition-state theory's rates, and bonds that break without one a ceiling, from rejoining at every collision. The rates are for 10 Pa of the vapour in 100 Pa of N2, and are forward ones alone, so less is lost where the products rejoin. Surfaces, chains and routes of several steps aren't counted, and can be far faster. Against 5 measured rates of silanes' and aluminium alkyls' eliminations at high pressure, the rates were off by a mean factor of 18.1 in ωB97M-V, 19.8 in PBE0-D3(BJ) and 86.0 in r²SCAN-D4. As free-energy barriers, in ωB97M-V, 8 differences between them of over 0.2 eV (0.68 on average) were 29% off, and 100% had the right sign. So ωB97M-V missed our pass mark (tenfold, with differences under 50% off and 85% right in sign). No transition metal's rate was checked, nor the slowing at low pressure. These rates aren't in the simulation.", "Sc(N(CH3)2)3": {"fastest_at_400_°C": "Sc(N(CH3)2)3 → ScH(N(CH3)2)2 + CH3NCH2", "doubts": ["These are the rates of the route through single Sc(N(CH3)2)3 alone, and neither the vapour's rate nor a ceiling on it: at 300 °C it's mostly oligomers, which may decompose far faster by themselves."], "log10 of the calculated channels' forward rate per second at 200, 300 and 400 °C": {"ωB97M-V": [-8.9, -2.8, 1.4], "PBE0-D3(BJ)": [-10.2, -3.9, 0.6], "r²SCAN-D4": [-9.3, -3.1, 1.2], "ωB97M(2)": [-10.0, -3.7, 0.7], "CCSD(T)": [-9.9, -3.6, 0.8]}, "notes_on_the_results": {"doubts": ["The splitting of Sc2(N(CH3)2)6 isn't counted as decomposition. In ωB97M-V, under 0.1% of the formula units in 10 Pa are single Sc(N(CH3)2)3 at 100 °C, and under 0.1% at 400 °C. The total lacks their reactions with each other, and the oligomers' own channels."]}}, "Al(CH3)2Cl": {"fastest_at_400_°C": "Al(CH3)2Cl → Al(CH3)Cl + CH3", "doubts": ["Some of these results are doubtful; see the notes after them."], "log10 of a ceiling on the calculated channels' forward rate per second at 200, 300 and 400 °C": {"ωB97M-V": [-21.8, -14.8, -9.9], "PBE0-D3(BJ)": [-19.4, -12.7, -8.2], "r²SCAN-D4": [-18.0, -11.5, -7.2], "ωB97M(2)": [-21.3, -14.4, -9.6], "CCSD(T)": [-20.6, -13.8, -9.1]}, "notes_on_the_results": {"doubts": ["The splitting of Al2(CH3)4Cl2 isn't counted as decomposition. In ωB97M-V, 0.942% of the formula units in 10 Pa are single Al(CH3)2Cl at 100 °C, and 100% at 400 °C. The total lacks their reactions with each other, and the oligomers' own channels."]}}, "H2": {"fastest_at_400_°C": "H2 → 2 H", "log10 of a ceiling on the calculated channels' forward rate per second at 200, 300 and 400 °C": {"ωB97M-V": [-39.8, -31.6, -25.8], "PBE0-D3(BJ)": [-38.0, -30.1, -24.5], "r²SCAN-D4": [-39.4, -31.3, -25.6], "ωB97M(2)": [-39.8, -31.6, -25.8], "CCSD(T)": [-40.2, -31.9, -26.1]}}}}, "simulated_growth": {"about": "Simulated every 25 °C. Growth is the metal's atoms a nm² in the last cycle, and counts from 0.15. It's unlimited, as in chemical vapour deposition, if it's over 30 or if a dose of the precursor by itself still deposits over a quarter as much after 200 to 1,900 s of it, on the shared steps, which lack any traps or routes that this cycle's add. That deposit may then still be changing, by tenfold or more. What one reactant deposits otherwise is named at about that share, and etching is a net loss of the metal. Such rates assume an endless supply of gas. Self-limited growth needn't be saturated, since the cycle may clear the residues that stop a reactant by itself. A window is where growth is self-limited, the metal's share of the deposit is within 9 at.% of the film's, the precursor doesn't go on depositing with its residues, and no foreign solid is named. One is named only if it's favoured at the end of every dose (in unlimited growth, of the precursor's), among the elements and the incomplete set of compounds, nearly all binary, that were calculated. The face also has to hold over one atom a nm² of each of its foreign elements, even if only in whole ligands, so a solid may be favoured within a window too. Of several, the one that gains most for each of its atoms is named, though another may be more stable. Where the cycles swing, and no solid passes that test in all of them, one that passes it in over half of them is named. All four functionals put every checked deposition from a halide, a carbonyl or RuO4 too far uphill, by about half of its enthalpy's mean size, so a lack of growth, or etching, may be false even where they agree.", "doubt": "Any metal from the precursor by itself grows at this compound face's rates, though it would soon cover the face, so such growth may be false. The precursor's carbon has no sink in the model's main runs, so any that stays shuts the face, and limits the growth by assumption. A lack of deposition by the precursor alone, or a window's upper end, is therefore no sign that it's stable. In the other limit, if its carbon can also become graphite with no barrier, which may be too easy, the precursor alone first goes on depositing at 550 °C in rev-vdW-DF2. Only bare C atoms and chains become graphite, so any other fragments can jam the face, and delay that by over 100 K. Up to 400 °C the film is etched as ScCl3 in only some functionals (175 to 400 °C in RPBE), so that may be their error. At 175 °C that gas's vapour pressure is about 1e-10 Pa in rev-vdW-DF2, 1e-13 Pa in r²SCAN+rVV10, 1e-13 Pa in optB88-vdW and 1e3 Pa in RPBE. Near or below the simulated amounts of N*, DFT's layers rebuild the face or react, so their saturation is unsure, and a real face may go on reacting.", "rev-vdW-DF2": {"outcomes": {"50 to 100 °C": "no growth of Al3Sc, with solid ScN favoured", "125 to 275 °C": "no growth of Al3Sc, with solid AlN favoured", "300 to 375 °C": "no growth of Al3Sc, with solid AlN favoured; the co-reactant by itself, from the clean face, goes on depositing its own metal", "400 to 475 °C": "the cycles deposit an excess of the co-reactant's metal, with solid AlN favoured; the co-reactant by itself, from the clean face, goes on depositing its own metal", "500 to 550 °C": "the cycles deposit an excess of the co-reactant's metal, off the film's composition, with solid AlN favoured; the co-reactant by itself, from the clean face, goes on depositing its own metal", "575 to 600 °C": "the cycles deposit an excess of the co-reactant's metal, off the film's composition, with solid AlN favoured", "625 to 650 °C": "the cycles deposit an excess of the co-reactant's metal, off the film's composition, with solid C favoured"}, "°C": [100, 150, 200, 250, 300, 350, 400], "Sc in a cycle": [0, 0.0089, 0, 0, 0.0053, 0, 0.0063], "Al in a cycle": [0, 0.06, 0.0094, 0.014, 0.016, 0, 6.4], "Sc from the precursor alone, with no sink for its carbon": [0, 0, 0, 0, 0, 0, 0], "Sc from the precursor alone, if its residues can form solids, and its carbon graphite, with no barrier": [0, 0.019, 0, 0.0078, 0, 0, 0], "atoms from Al(CH3)2Cl alone, in one dose after a long exposure of the clean face": [0, 0, 0, 0, 0.64, 7.8, 30], "still_changing_in_the_last_cycle": "150 to 200, 275 to 325 and 375 °C", "earlier_cycles_that_did_grow_where_the_last_doesn't,_if_ten_or_more": {"350 °C": 10}, "C left in broken ligands by its first dose": [6.0, 8.7, 9.0, 9.2, 9.2, 9.1, 9.1], "at_375_°C_where_the_cycles_give_no_growth": {"left_on_each_nm2": {"N*": 14, "Al*": 13, "C*": 0.13, "C2*": 0.068}, "most_limiting_step": "HCN* → CH* + N*, in the dose and purge of Sc(N(CH3)2)3. Its barrier on the bare face is 0.59 eV. Made ten times faster both ways, it raises the growth a few cycles later from 0.0025 to 0.0051, the most of 12 tried that pile up no residue. Over the last 20 of 200 more cycles the mean growth is 0.01 with that haste, and 0.0021 without."}}, "r²SCAN+rVV10": {"outcomes": {"50 °C": "no growth of Al3Sc, with solid AlN favoured", "75 to 125 °C": "no growth of Al3Sc, with solid ScN favoured", "150 to 225 °C": "no growth of Al3Sc, with solid AlN favoured", "250 °C": "no growth of Al3Sc, with solid AlN favoured; the co-reactant by itself, from the clean face, goes on depositing its own metal", "275 to 550 °C": "the cycles deposit an excess of the co-reactant's metal, with solid AlN favoured; the co-reactant by itself, from the clean face, goes on depositing its own metal", "575 to 650 °C": "the cycles deposit an excess of the co-reactant's metal, off the film's composition, with solid AlN favoured; the co-reactant by itself, from the clean face, goes on depositing its own metal"}, "°C": [100, 150, 200, 250, 300, 350, 400], "Sc in a cycle": [0.0073, 0, 0, 0, 0, 0, 0], "Al in a cycle": [0, 0, 0.39, 0.8, 2.2, 14, 170], "Sc from the precursor alone, with no sink for its carbon": [0.011, 0, 0, 0, 0, 0, 0], "Sc from the precursor alone, if its residues can form solids, and its carbon graphite, with no barrier": [0.011, 0, 0.022, 0, 0.022, 0, 0], "atoms from Al(CH3)2Cl alone, in one dose after a long exposure of the clean face": [0, 0, 0, 0.27, 5.2, 84, 66], "still_changing_in_the_last_cycle": "175 °C", "C left in broken ligands by its first dose": [5.8, 7.6, 8.5, 8.8, 9.0, 8.9, 8.8], "at_250_°C_where_the_cycles_give_no_growth": {"left_on_each_nm2": {"Al*": 14, "N*": 9.7, "C*": 1.2, "Al(CH3)*": 1.2}, "most_limiting_step": "The face is still slowly filling with N, of which the doses remove less than they bring."}}, "optB88-vdW": {"outcomes": {"50 to 125 °C": "no growth of Al3Sc, with solid ScN favoured", "150 to 200 °C": "no growth of Al3Sc, with solid AlN favoured", "225 to 275 °C": "no growth of Al3Sc, with solid ScN favoured", "300 to 350 °C": "no growth of Al3Sc, with solid ScN favoured; the co-reactant by itself, from the clean face, goes on depositing its own metal", "375 to 400 °C": "no growth of Al3Sc, with solid AlN favoured; the co-reactant by itself, from the clean face, goes on depositing its own metal", "425 to 525 °C": "the cycles deposit an excess of the co-reactant's metal, with solid AlN favoured; the co-reactant by itself, from the clean face, goes on depositing its own metal", "550 °C": "the cycles deposit an excess of the co-reactant's metal, off the film's composition, with solid AlN favoured; the co-reactant by itself, from the clean face, goes on depositing its own metal", "575 to 650 °C": "the cycles deposit an excess of the co-reactant's metal, off the film's composition, with solid AlN favoured"}, "°C": [100, 150, 200, 250, 300, 350, 400], "Sc in a cycle": [0, 0, 0, 0.018, -0.032, -0.011, 0.0084], "Al in a cycle": [0, 0.0094, 0, 0, -0.097, -0.032, 0.48], "Sc from the precursor alone, with no sink for its carbon": [0, 0, 0, 0, 0, 0, 0], "Sc from the precursor alone, if its residues can form solids, and its carbon graphite, with no barrier": [0, 0.017, 0, 0.014, 0, 0, 0], "atoms from Al(CH3)2Cl alone, in one dose after a long exposure of the clean face": [0, 0, 0, 0.02, 0.67, 6.6, 23], "still_changing_in_the_last_cycle": "150 to 175, 250 to 275 and 375 to 450 °C", "C left in broken ligands by its first dose": [5.9, 8.6, 8.9, 9.2, 9.2, 9.1, 9.1], "at_400_°C_where_the_cycles_give_no_growth": {"left_on_each_nm2": {"Al*": 14, "N*": 9.0, "C2*": 1.9, "C*": 0.73}, "most_limiting_step": "The face is still slowly filling with N, of which the doses remove less than they bring."}}, "RPBE": {"outcomes": {"50 to 75 °C": "no growth of Al3Sc, with solid ScCl3 favoured", "100 to 150 °C": "no growth of Al3Sc, with solid C favoured", "175 °C": "etching, with solid C favoured", "200 °C": "etching, with solid C favoured; the precursor by itself deposits more if its residues can form Sc2C", "225 °C": "etching; the precursor by itself deposits more if its residues can form Sc2C", "250 to 650 °C": "etching; a dose converts or removes nearly all of the main solid within reach, so the amounts may depend on that assumed depth; the precursor by itself deposits more if its residues can form Sc2C"}, "°C": [100, 150, 200, 250, 300, 350, 400], "Sc in a cycle": [-0.021, -0.12, -0.74, -3.8, -3.8, -3.8, -3.8], "Al in a cycle": [-0.065, -0.37, -2.2, -11, -11, -11, -11], "Sc from the precursor alone, with no sink for its carbon": [0.013, 0.019, 0.015, 0, 0.02, 0.015, 0.015], "the same if its residues can form solids": [0.013, 0.019, 0.64, 3.5, 5.1, 4.1, 3.2], "Sc from the precursor alone, if its residues can form solids, and its carbon graphite, with no barrier": [0.013, 0.019, 0.68, 3.5, 5.2, 4.1, 3.2], "still_changing_in_the_last_cycle": "75 to 100 °C", "where_the_film_loses_almost_only_Al,_which_can't_last": "50 °C", "C left in broken ligands by its first dose": [0.011, 0.042, 0.079, 0.098, 0.15, 0.13, 0.15], "at_150_°C_where_the_cycles_give_no_growth": {"left_on_each_nm2": {"CH2*": 6.8, "C2H2*": 1.4, "ScCl3*": 0.79, "H*": 0.31}}}, "rev-vdW-DF2, if every adsorbate crowds every other": {"50 to 250 °C": "no growth of Al3Sc, with solid ScN favoured", "275 to 500 °C": "etching, with solid ScN favoured", "525 to 550 °C": "etching, with solid C favoured; a dose converts or removes nearly all of the main solid within reach, so the amounts may depend on that assumed depth", "575 to 650 °C": "etching, with solid C favoured; a dose converts or removes nearly all of the main solid within reach, so the amounts may depend on that assumed depth; the precursor by itself deposits more if its residues can form Sc2C3"}, "rev-vdW-DF2, if a metal atom can join or leave the film with one halogen, as at a kink": {"50 to 75 °C": "no growth of Al3Sc, with solid ScN favoured", "100 to 200 °C": "no growth of Al3Sc, with solid AlN favoured", "225 to 250 °C": "no growth of Al3Sc, with solid ScN favoured", "275 °C": "no growth of Al3Sc, with solid AlN favoured", "300 to 375 °C": "no growth of Al3Sc, with solid AlN favoured; the co-reactant by itself, from the clean face, goes on depositing its own metal", "400 to 475 °C": "the cycles deposit an excess of the co-reactant's metal, with solid AlN favoured; the co-reactant by itself, from the clean face, goes on depositing its own metal", "500 to 550 °C": "the cycles deposit an excess of the co-reactant's metal, off the film's composition, with solid AlN favoured; the co-reactant by itself, from the clean face, goes on depositing its own metal", "575 to 600 °C": "the cycles deposit an excess of the co-reactant's metal, off the film's composition, with solid AlN favoured", "625 to 650 °C": "the cycles deposit an excess of the co-reactant's metal, off the film's composition, with solid C favoured"}}, "one_simulated_cycle": {"about": "Cycle 100 of rev-vdW-DF2's simulation at 400 °C, on each nm². Only the largest amounts are given.", "doses": [{"dose": "Sc(N(CH3)2)3", "gases_given_off_less_taken_up": {"H2(g)": 0.053, "Sc(N(CH3)2)3(g)": -0.0063}, "left_after_its_purge": {"Al*": 14, "N*": 13, "C*": 0.12, "C2*": 0.11}, "change_in_solids": {}}, {"dose": "Al(CH3)2Cl", "gases_given_off_less_taken_up": {"Al(CH3)2Cl(g)": -5500, "Al(CH3)Cl2(g)": 2800, "Al(CH3)3(g)": 2700, "CH3(g)": 54, "AlCl(g)": 18, "AlH(CH3)2(g)": 5.1, "H2(g)": 2.5}, "left_after_its_purge": {"Al*": 14, "N*": 13, "Al(CH3)*": 3.0, "C2*": 0.9, "C*": 0.11}, "change_in_solids": {"Al(s)": 4.2}}, {"dose": "H2", "gases_given_off_less_taken_up": {"C2H2(g)": 1.1, "Al(CH3)3(g)": 0.76, "H2(g)": -0.2, "C2H4(g)": 0.03, "AlH(CH3)2(g)": 0.02, "CH3(g)": 0.0089, "HCN(g)": 0.0056}, "left_after_its_purge": {"Al*": 14, "N*": 13, "C*": 0.19, "C2*": 0.064}, "change_in_solids": {"Al(s)": 2.2}}]}, "simulated_window_up_to_400_°C": {"rev-vdW-DF2": "none", "r²SCAN+rVV10": "none", "optB88-vdW": "none", "RPBE": "none", "agreement": "No functional has one.", "rev-vdW-DF2, if every adsorbate crowds every other": "none", "rev-vdW-DF2, if a metal atom can join or leave the film with one halogen, as at a kink": "none"}}